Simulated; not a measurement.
{"formula": "BaPdO3", "space_group": "C2/m", "property": "relaxed structure and formation energy", "method": {"name": "r²SCAN", "program": "dft", "known_error": "On oxides and halides in our tests, it missed measured formation enthalpies by 0.07 eV per atom and volumes by 1% on average. Its competing phases and elements may have used any of our builds. Put on one zero, their energies agreed within 0.13 meV per atom in nine of ten, but about one magnetic run in fifty ended in another state."}, "notes": ["A learned potential took the relaxation's first steps, and DFT finished it. No distortion of lower symmetry was looked for, except any that an order of spins or orbitals brings, so the crystal may be unstable against one.", "The hull is built from a list of measured and predicted phases of these elements, in the same method. Most of those were relaxed by a learned potential and then loosely by DFT, which in a few left the potential's cell as it was.", "In our tests the cohesive energies of 22 transition metals missed by 0.4 eV per atom on average, and a compound carries its elements' errors in proportion.", "A label such as Ba1 counts that element's sites, in the structure's order.", "The formation energy is relative to bcc Ba, fcc Pd (ferromagnetic in r²SCAN, unlike the real metal; the moments lower that metal by about 10 meV per Pd atom) and O₂ molecules."], "caution": "Some of these results are doubtful; see the notes after them.", "values": {"formation_energy_eV_per_atom": -1.637, "energy_above_hull_meV_per_atom": 26, "cohesive_energy_eV_per_atom": 4.57, "band_gap_eV": 1.09, "gap_is_direct": false, "least_direct_gap_eV": 1.2, "density_g_per_cm3": 6.79, "volume_Å3_per_atom": 14.27, "magnetic_order": "none", "dimensions_of_bonding": 3, "is_polar": false, "nearest_neighbours_Å": {"Pd–O": 2.0, "Ba–O": 2.54}, "neighbours": {"Ba1": "10 O (1 at 2.54, 8 at 2.86 to 2.90 and 1 at 3.35 Å) [2 more O at 3.53 Å]", "Ba2": "11 O at 2.67 to 3.14 Å [1 more O at 3.33 Å]", "Ba3": "11 O (9 at 2.68 to 2.93 and 2 at 3.29 Å) [1 more O at 3.70 Å]", "Pd1, Pd2, Pd3 and Pd4": "6 O at 2.00 to 2.06 Å [PdO₆ octahedron, angles 79 to 101°]", "O1": "2 Pd at 2.00 and 2.04 Å (83° apart) and 3 Ba (1 at 2.76 and 2 at 2.87 Å)", "O2": "2 Pd at 2.00 and 2.06 Å (151° apart) and 3 Ba (1 at 2.54 and 2 at 2.91 Å)", "O3 and O5": "2 Pd at 2.00 to 2.02 Å (83 to 84° apart) and 4 Ba (3 at 2.79 to 2.93 and 1 at 3.29 to 3.35 Å)", "O4": "2 Pd at 2.01 and 2.05 Å (155° apart) and 3 Ba (1 at 2.67, 1 at 2.68 and 1 at 3.14 Å)", "O6": "2 Pd at 2.01 and 2.03 Å (83° apart) and 4 Ba at 2.86 to 3.14 Å"}, "shortest_distances_of_other_pairs_Å": {"Pd–Pd": 2.68, "Ba–Pd": 3.41, "Ba–Ba": 3.76}, "lowest_mixture_of_other_formulas": [{"formula": "Ba6Pd5O15", "space_group": "C2", "share_of_atoms": 0.847, "formation_energy_eV_per_atom": -1.802, "structure_is_by_analogy": true}, {"formula": "BaPd8O16", "space_group": "P2/c", "share_of_atoms": 0.116, "formation_energy_eV_per_atom": -0.733, "structure_is_by_analogy": true}, {"formula": "O2", "space_group": "C2/m", "share_of_atoms": 0.037, "formation_energy_eV_per_atom": -0.028, "structure_is_from": "the Materials Project"}], "energy_above_that_mixture_meV_per_atom": -26}, "structure": {"cell": {"a": 10.007, "b": 5.732, "c": 15.333, "beta": 103.25}, "sites": [["Ba", "4i", 0.128, 0, 0.4272], ["Ba", "4i", 0.2857, 0, 0.7505], ["Ba", "4i", 0.3472, 0, 0.0785], ["Pd", "2a", 0, 0, 0], ["Pd", "2d", 0, 0.5, 0.5], ["Pd", "4i", 0.0286, 0, 0.1786], ["Pd", "4i", 0.4084, 0, 0.3215], ["O", "4i", 0.1397, 0, 0.9253], ["O", "4i", 0.198, 0, 0.2779], ["O", "4i", 0.4008, 0, 0.601], ["O", "8j", 0.0717, 0.2567, 0.7691], ["O", "8j", 0.0922, 0.2254, 0.0967], ["O", "8j", 0.1174, 0.2699, 0.5826]], "relaxed_in": "r²SCAN", "before_relaxation": {"source": "a calculated one from the Alexandria database", "space_group": "C2/m", "cell": {"a": 10.167, "b": 5.801, "c": 15.622, "beta": 103.23}, "sites": [["Ba", "4i", 0.1272, 0, 0.428], ["Ba", "4i", 0.2893, 0, 0.7503], ["Ba", "4i", 0.3455, 0, 0.0793], ["Pd", "2a", 0, 0, 0], ["Pd", "2d", 0, 0.5, 0.5], ["Pd", "4i", 0.0254, 0, 0.179], ["Pd", "4i", 0.4052, 0, 0.3212], ["O", "4i", 0.1416, 0, 0.9269], ["O", "4i", 0.1931, 0, 0.2794], ["O", "4i", 0.4036, 0, 0.6022], ["O", "8j", 0.0786, 0.2567, 0.7706], ["O", "8j", 0.0899, 0.2259, 0.0974], ["O", "8j", 0.1186, 0.2692, 0.5818]]}}, "notes_on_the_results": {"notes": ["Through its 10 O, Ba1 shares faces with 6 Ba and 4 Pd, edges with 1 Ba and 2 Pd, and corners with 6 Ba and 4 Pd. Through its 11 O, Ba2 shares faces with 4 Ba and 5 Pd, edges with 4 Ba and 1 Pd, and corners with 6 Ba and 5 Pd. Through its 11 O, Ba3 shares faces with 4 Ba and 5 Pd, edges with 3 Ba and 2 Pd, and corners with 6 Ba and 3 Pd. Through its 6 O, each Pd shares faces with 4 to 6 Ba and 1 to 2 Pd, edges with 0 to 3 Ba, and corners with 3 to 6 Ba and 0 to 3 Pd (Pd–O–Pd 151 to 155°).", "The crystal lies 26 meV per atom above another structure of this formula, one built by analogy with a form of BaMnO₃, in space group P6_3cm. That structure has a formation energy of −1.664 eV per atom and 15.1 Å³ per atom, and is listed with 30 atoms in its primitive cell. On its own mesh of k-points, that structure's gap is 1.9 eV in r²SCAN.", "No moments survive from a start with parallel spins.", "The band gap is indirect, from Γ to a point near k = (0.86, 0.3, −0.34). The least direct gap lies at a point near k = (0, 0.07, 0). Here k is in the reciprocal axes of the conventional cell.", "In our tests on compounds of Rh, Ir, Pd, Pt or Au with oxygen or a halogen, so narrow a gap in r²SCAN was typically 45 to 65% narrower than HSE06's, which may itself be too wide."]}, "run_times": {"relaxation_and_ground_state": ["The learned potential PET-MAD, first guess at the structure, which DFT may not use (30 atoms): 9 s on 4 vCPUs (AMD EPYC).", "r²SCAN single point, 2 runs (30 atoms): 13 s (24 k-points, spin-polarised) and 26 s (98 k-points) on 16 vCPUs (Intel Xeon).", "r²SCAN relaxation (30 atoms, 24 k-points, 7 steps): 15 s on 16 vCPUs (Intel Xeon).", "r²SCAN single point with band energies, 3 runs (30 atoms, 24 k-points): from 16 s (bands at 15 k-points) to 22 s (bands at 41 k-points) on 16 vCPUs (Intel Xeon), summing to 55 s.", "Together these used 30 vCPU-minutes."]}}